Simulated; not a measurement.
{"fragment": "CH3", "formula": "CH3", "covered_by": "CH3*, 12 in the cell, or 7.8 a nm²", "face": "NbSi₂(10-12)", "about": "Part of a network of reactions for the thermal atomic layer deposition of NbSi2 on itself. The slab was cut from the crystal at rev-vdW-DF2's lattice (a = 4.810, c = 6.607 Å), and is 7.6 Å thick, with its lowest 52% of atoms held and Si outermost. In rev-vdW-DF2 it had the lowest surface energy, by only 1 to 3%, of 24 endings of 6 low-index faces that aren't polar, each in its smallest cell, at chemical potentials midway between those of the film's equilibria with its two neighbouring solids. In rev-vdW-DF2's tests of this slab with Cl, CO and an adatom, a finer k-mesh than the energies' moved an energy of adsorption by up to 0.006 eV (0.5%), a wider cell (where the site was the same) by 0.01 eV (1.0%), and more held layers by 0.03 eV (2.5%), where the percentages are of those energies' mean size.", "method": "Plane-wave PAW DFT in our DFT code. rev-vdW-DF2 made the structures and vibrations, from starts that learned potentials proposed, and r²SCAN+rVV10, optB88-vdW and RPBE are single points on those structures. optB88-vdW is close kin to rev-vdW-DF2, so their agreement shows little. RPBE has no dispersion, so it binds large fragments too weakly, to the slab and to each other. A star marks what is adsorbed. Energies are electronic, with no zero-point energy unless they say so. PET-MAD ran with D3 dispersion. The slab is Nb27Si60, with its lowest 45 atoms held, in a cell of 1.53 nm² by 25 Å, with a dipole correction. Its k-mesh is 2×2 shifted for structures and 3×3 shifted for energies, which are extrapolated from a Gaussian smearing of 0.2 eV. Each energy had a search for lower electronic states. rev-vdW-DF2's also tested for a magnet, and the other methods have spin only where it found one. In a bond or a structure the slab's atoms are marked (s) and the layer's (l), and z is from the slab's highest atom under the layer alone. Atoms count as bonded within 1.22 times the sum of their covalent radii plus 0.1 Å, and hollows of different stacking aren't told apart. Wavenumbers are with the slab held still, so by the reduced mass the stretch of a bond to one of its atoms is too low, by up to about half where that atom is much the lighter. The layer is held still too, so the stretch of a heavy atom's bond to one of its light atoms can be several times too low. The layer's copies are spectators, and whatever the equation names is added to them. Every structure has that same count, which stay whole on the slab but are arranged anew, and its energy is taken against the layer alone, as its own search arranged it, which needn't be the lowest way. What is added can squeeze the spectators into the rest of a small cell, which can cost more than on a wide face at this coverage. Only a metal atom that is added, bare or in a complex, may bond to spectators, and not if one of its ligands is their like. Any other bond to one counts as another species, and so as another step. Whether such a layer would form, or last at a process's temperature, isn't tested here.", "the_layer_alone_in_rev-vdW-DF2": {"copies_by_their_bonds": {"C to 1 Si": 6, "C to 1 Nb and 1 Si; H to 1 Nb": 5, "C to 1 Nb": 1}, "it_rebuilds_the_face": "It moves atoms of the slab by up to about 1.5 Å."}, "known_errors": ["Against 9 binding energies of H, O and small molecules on Ru, Rh and Ir, derived from measurements, the mean absolute error was 0.33 eV (29% of the mean size) in rev-vdW-DF2, 0.49 (43%) in r²SCAN+rVV10, 0.33 (29%) in optB88-vdW and 0.29 (25%) in RPBE. In rev-vdW-DF2, all of them were too strong. RPBE's error is mostly that of NH₃ and two alkanes, which it binds too weakly or not at all. In rev-vdW-DF2, 7 differences between them of over 0.2 eV (0.61 on average) were 25% off, and 100% had the right sign. So rev-vdW-DF2 missed our pass mark (0.2 eV and 25%, with differences under 50% off and 85% right in sign). Trends between faces are barely tested. No measured case had a halogen, a precursor or a large ligand, or was on Mo or a compound.", "That check is of clean faces. Among spectators only two values were checked, water's binding among O on Ru and CO's barrier to burning among O on Rh (with 0.44 of a layer, against the measured 0.5), and the mean absolute error was 0.18 eV (20% of the mean size) in rev-vdW-DF2, 0.33 (37%) in r²SCAN+rVV10, 0.18 (21%) in optB88-vdW and 0.27 (30%) in RPBE. These are too few for a pass.", "A lower arrangement may exist. A fragment that is no step's reactant has seldom had such a start.", "Of 161 random states and tops on covered faces, a search twice as long from another seed found one lower by over 0.1 eV for 29 (18%), by 1.12 eV at most, and only a higher one for 25. It found one for 1 of the 2 that had none.", "In 14 random cases with no spin in the narrower cells, VASP's r²SCAN+rVV10 gave the saddles' heights over their two ends within 0.008 eV of this program's on average (1.0% of their mean size), and 0.04 eV at worst."], "search": "The learned potential PET-MAD relaxed 118 starts, and then 96 changes to the lowest. Some were set aside, as a spectator broke up (16 starts); one of the slab's atoms left its site (3 starts); two spectators came within bonding distance (1 start). Another learned potential relaxed the lowest again. DFT relaxed 5 of the proposed structures.", "reaction": "CH3(g) → CH3*", "its_energy_eV": {"covered": {"rev-vdW-DF2": -1.67, "r²SCAN+rVV10": -1.43, "optB88-vdW": -1.67, "RPBE": -1.09, "range": "0.58 eV, 40% of their mean size (0.24 eV without RPBE)", "signs": "agree"}, "clean": {"rev-vdW-DF2": -2.55, "r²SCAN+rVV10": -2.52, "optB88-vdW": -2.48, "RPBE": -2.03}}, "rise_from_the_clean_face_eV": {"rev-vdW-DF2": 0.88, "r²SCAN+rVV10": 1.09, "optB88-vdW": 0.81, "RPBE": 0.94, "range": "0.28 eV, 30% of their mean size (0.28 eV without RPBE)", "signs": "agree"}, "in_rev-vdW-DF2": {"bonded": "C to 1 Nb and 1 Si; H to 1 Nb", "bonded_on_the_clean_face": "C to 1 Nb and 1 Si; H to 1 Nb", "bonds_to_the_slab_Å": {"C1–Si(s)": [1.91], "C1–Nb(s)": [2.74], "H3–Nb(s)": [2.1]}, "own_bonds_Å": {"C1–H2": 1.1, "C1–H3": 1.14, "C1–H4": 1.1}, "bader_charge_e": -0.7, "bader_charges_e": {"C1": -0.75, "H2": 0.06, "H3": -0.04, "H4": 0.03}, "work_function_eV": {"the_layer_alone": 3.68, "with_it": 3.77}, "wavenumbers_cm-1": "117 234 254 524 686 821 1266 1310 1448 2567 2988 3059", "to_the_nearest_spectators_Å": ["H2–H(l) 1.90", "H4–H(l) 2.14", "H3–H(l) 2.19"], "structure_Å": "C1 0.00 0.00 -0.13; H2 -0.91 0.38 0.35; H3 -0.25 -1.09 -0.34; H4 0.81 -0.06 0.62; Nb(s) -0.35 -1.49 -2.40; Si(s) 0.56 1.24 -1.47; H(l) -2.17 1.65 1.00; H(l) 2.69 -0.86 1.26; H(l) 0.84 -2.41 1.04"}, "notes_on_the_results": {"doubts": ["CH3*, with the layer, moves an atom of the slab by about 2.04 Å, so it doesn't simply lie on the face as that was cut."]}, "run_times": ["a search for a fragment's layers with the learned potential PET-MAD (167 atoms): 6,294 s on 16 vCPUs (AMD EPYC).", "anneals by molecular dynamics, and relaxations with a learned potential, and not DFT (135 atoms): 96 s on one shared H100.", "relaxations with a learned potential, and not DFT, 2 runs (135 to 139 atoms): 2 s each on one shared H100.", "rev-vdW-DF2 relaxation of a slab in our DFT code, 10 runs (135 to 139 atoms): 147 to 368 s each on 16 vCPUs (AMD EPYC, Intel Xeon).", "rev-vdW-DF2 single point on a slab in our DFT code, with a search for lower electronic states, 3 runs (135 to 139 atoms): 59 to 750 s each on 16 vCPUs (AMD EPYC, Intel Xeon).", "a search for a fragment's poses with the learned potential PET-MAD (91 atoms): 229 s on 16 vCPUs (Intel Xeon).", "a search for a fragment's poses among spectators with the learned potential PET-MAD (139 atoms): 946 s on 16 vCPUs (Intel Xeon).", "r²SCAN+rVV10 single point on a slab in our DFT code, with a search for lower electronic states, 2 runs (135 to 139 atoms): 135 to 246 s each on 16 vCPUs (AMD EPYC).", "optB88-vdW single point on a slab in our DFT code, with a search for lower electronic states, 2 runs (135 to 139 atoms): 78 to 186 s each on 16 vCPUs (AMD EPYC, Intel Xeon).", "RPBE single point on a slab in our DFT code, with a search for lower electronic states, 2 runs (135 to 139 atoms): 64 to 103 s each on 16 vCPUs (AMD EPYC, Intel Xeon).", "rev-vdW-DF2 force constants of an adsorbate by finite differences in our DFT code (139 atoms): 512 s on 16 vCPUs (Intel Xeon)."]}